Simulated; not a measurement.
{"formula": "Sc6CO3N2", "space_group": "C2/m", "property": "plasma frequency and Fermi velocity", "method": {"name": "r²SCAN", "program": "The DFT code and BoltzTraP2 26.3.1", "known_error": "In our tests on 28 metals, its plasma frequencies missed the measured ones by 13% in the median and were mostly too high, most of all in the magnets Fe and FeSn, at 1.7 and 2.6 times the measured."}, "notes": ["BoltzTraP2 interpolated the bands from 476 irreducible k-points. The sums over the Fermi surface are at 300 K, without spin–orbit coupling. The plasma frequency is Drude's, unscreened. All electrons are taken to have one mean free path λ, which isn't calculated. Correlations that make electrons heavier are left out."], "values": {"plasma_frequency_eV": 4.96, "rms_fermi_velocity_1e5_m_per_s": 7.08, "resistivity_times_mean_free_path_1e-16_ohm_m2": 14.5, "lowest_plasma_frequency_eV": 4.47, "highest_plasma_frequency_eV": 5.25, "resistivity_times_mean_free_path_along_best_axis_1e-16_ohm_m2": 13.5, "resistivity_times_mean_free_path_along_worst_axis_1e-16_ohm_m2": 16.4}, "structure": {"cell": {"a": 5.509, "b": 9.544, "c": 5.518, "beta": 109.42}, "sites": [["Sc", "4i", 0.2533, 0, 0.7605], ["Sc", "8j", 0.2462, 0.1665, 0.2391], ["C", "2a", 0, 0, 0], ["O", "2d", 0, 0.5, 0.5], ["O", "4h", 0, 0.167, 0.5], ["N", "4g", 0, 0.3334, 0]], "relaxed_in": "r²SCAN", "starting_structure": "a calculated one from the Alexandria database"}, "ground_state": {"method": "r²SCAN", "program": "dft", "energy_above_hull_meV_per_atom": 0, "magnetic_order": "none"}, "notes_on_the_results": {"notes": ["The plasma frequency is 5.25 eV along b, 5.14 at 10° from a and 4.47 at 10° from the normal to the ab plane, with a root mean square of 4.96. On their own k-mesh, these sums have 0.21 states per eV and atom at the Fermi level.", "The resistivity times λ is 13.5 × 10⁻¹⁶ Ω m² along b, 13.9 at 11° from a and 16.4 at 11° from the normal to the ab plane, with a harmonic mean of 14.5."]}, "run_times": {"this_property": ["r²SCAN single point with band energies, 3 runs (12 atoms, 288 k-points): from 10 s (bands at 165 k-points) to 14 s (bands at 320 k-points) on 16 vCPUs (AMD EPYC), summing to 37 s.", "BoltzTraP2, band interpolation and Boltzmann transport, 2 runs (12 atoms): 7 s (3 bands, 165 irreducible k-points) and 8 s (5 bands, 476 irreducible k-points) on 4 vCPUs.", "Together these used 11 vCPU-minutes."]}}